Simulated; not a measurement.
{"formula": "LaScO3", "space_group": "Pnma", "property": "electric field gradients and quadrupole couplings", "method": {"name": "r²SCAN", "program": "dft", "known_error": "In our tests on 74 crystals, 83 quadrupole couplings of various elements lay typically 10% from the measured ones, and within 25% four times in five, though small ones can be far off."}, "notes": ["The gradients are for atoms at rest. Vzz is the tensor's principal value of largest size. A coupling is the size of eQVzz/h, for the isotope's tabulated quadrupole moment Q (Stone, IAEA, INDC(NDS)-0833, 2021). A site's number counts its element's sites in the structure's order.", "The remaining notes are on the crystal's structure and ground state.", "The gap in r²SCAN is typically 20 to 30% too narrow, by our tests."], "caution": "Some of these results are doubtful; see the notes after them.", "structure": {"cell": {"a": 5.795, "b": 8.097, "c": 5.678}, "sites": [["La", "4c", 0.0439, 0.25, 0.4891], ["Sc", "4a", 0, 0, 0], ["O", "4c", 0.4678, 0.25, 0.5979], ["O", "8d", 0.2041, 0.5521, 0.7042]], "relaxed_in": "r²SCAN", "starting_structure": "a measured one from the Crystallography Open Database"}, "values": {"sites": {"La": {"Vzz_1e21_V_per_m2": -12.8, "asymmetry": 0.01, "isotope": "139La", "quadrupole_coupling_size_MHz": 63.6, "highest_NQR_line_MHz": 13.6}, "Sc": {"Vzz_1e21_V_per_m2": -0.69, "asymmetry": 0.86, "Vzz_axis": "at 19° to its shortest bond (to O)", "isotope": "45Sc", "quadrupole_coupling_size_MHz": 3.66, "highest_NQR_line_MHz": 0.721}, "O1": {"Vzz_1e21_V_per_m2": 0.96, "asymmetry": 0.07, "isotope": "17O", "quadrupole_coupling_size_MHz": 0.593, "highest_NQR_line_MHz": 0.178}, "O2": {"Vzz_1e21_V_per_m2": 1.95, "asymmetry": 0.16, "isotope": "17O", "quadrupole_coupling_size_MHz": 1.21, "highest_NQR_line_MHz": 0.36}}}, "ground_state": {"method": "r²SCAN", "program": "dft", "energy_above_hull_meV_per_atom": 0, "magnetic_order": "none"}, "notes_on_the_results": {"notes": ["Where the asymmetry is near 1, Vzz's sign and axis say little."]}, "run_times": {"this_property": ["r²SCAN single point with electric field gradients (20 atoms, 150 k-points): 22 s on 4 vCPUs (Intel Xeon)."]}}